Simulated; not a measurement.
{"material": "amorphous Nd₀.₉Sc₀.₁O₁.₅ on GaN", "family": "amorphous insulators on GaN and silicon carbide", "design": {"channel": "GaN", "host": "Nd", "guest": "Sc", "share": 0.1, "nitrogen": 0}, "what": "one cell of amorphous Nd₀.₉Sc₀.₁O₁.₅", "formula": "Nd34Sc4O57", "method": "Quenched from the melt with the learned potential PET-MAD, which also gave the vibrations, and relaxed with its cell in r²SCAN (our DFT code). The gap with vibrations is from one snapshot, so its difference from the gap at rest is noisy. A gap is at Γ. It passes over one filled level for every 20 anions, and up to as many empty ones that are spread over fewer than ten atoms. The optical permittivity is from r²SCAN in VASP.", "check_against_measurements": {"summary": "Barriers for holes were compared with 18 photoemission values from three groups, mostly of simple oxides on GaN. A change of insulator within one group's values was 0.63 eV off, against 1.03 eV for predicting no change, but among the metal oxides alone it was hardly better than predicting no change. Barriers for electrons failed the same check (1.6 eV off, no better than no change), and oxynitrides, the interface's own dipole and the other properties are unchecked.", "properties": {"barrier for holes": {"bar": "missed, with an error in a change of 0.63 eV, where 0.5 was allowed and predicting no change gives 1.03", "least_change_taken_as_resolved": "0.65 eV"}}, "failed": {"barrier for electrons": "an error in a change of 1.63 eV, against a bar of 0.50 and 1.60 for predicting no change"}}, "known_limit": "Against 12 measured cases on GaN and SiC, ten of this method's conduction edges were within about 0.8 eV, as often high as low. MgO's was about 3 eV too low, and that of an oxide of Al and Ti 1.5 eV too high. So a change in the barrier for electrons between insulators was no better than predicting none. Where our DFT code holds a lanthanide's 4f shell in the core, it uses pslibrary's PAW files with an added f projector. That projector was set by agreement with VASP, so a repeat in VASP isn't wholly independent.", "caveats": ["The learned potential treated Nd as La. DFT has Nd with its 4f shell in the core, so the edges leave out any 4f levels.", "By our own rule, a cell is partly crystallised if its cations' strongest Bragg peak is over half a perfect crystal's. Glassy ones have 0.15 to 0.4 of it, and some lie between.", "The hybrid's gaps of these glasses can miss those of real films by about 2 eV either way. Silica's is 9.9 eV against a measured 8.9 (Afanas'ev and Stesmans, 2000), and MgO's barriers on GaN are 2.3 eV for holes and 0.1 for electrons, against a measured 1.2 and 2.8 (Supardan and colleagues, 2019)."], "quench_ps": 14.1, "partly_crystallised": false, "density_g_cm3": 6.489, "optical_permittivity_zz": 4.207, "gap_ev": {"r2scan": 3.826, "hse06": 4.777, "dielectric_dependent_pbe0": 5.407, "dielectric_dependent_pbe0_with_vibrations": 5.238}, "cations": {"Nd": {"anions_around": 6.412, "median_bond_angstrom": 2.414}, "Sc": {"anions_around": 5.5, "median_bond_angstrom": 2.131}}, "largest_force_left_ev_angstrom": 0.023, "structure_from_learned_potential": {"lattice_angstrom": [[11.792, 0.0, 0.0], [0.0, 11.792, 0.0], [0.0, 0.0, 11.792]], "sites_fractional": [["O", 0.1005, 0.9602, 0.0023], ["Nd", 0.1411, 0.5636, 0.2708], ["O", 0.4202, 0.6283, 0.6402], ["O", 0.0849, 0.9674, 0.2565], ["Nd", 0.677, 0.2777, 0.2024], ["O", 0.7691, 0.3641, 0.0411], ["O", 0.4471, 0.2993, 0.8336], ["O", 0.682, 0.4318, 0.7772], ["O", 0.4978, 0.4997, 0.9596], ["O", 0.307, 0.7654, 0.3391], ["O", 0.0286, 0.2347, 0.8854], ["O", 0.7836, 0.6583, 0.2089], ["O", 0.7941, 0.6528, 0.9601], ["Nd", 0.237, 0.3566, 0.4797], ["Nd", 0.1985, 0.8424, 0.1408], ["Nd", 0.9859, 0.8178, 0.376], ["O", 0.2028, 0.4097, 0.9685], ["Nd", 0.9805, 0.5374, 0.5374], ["O", 0.7355, 0.1925, 0.7552], ["O", 0.8687, 0.1654, 0.5353], ["Nd", 0.4788, 0.2225, 0.4085], ["Nd", 0.4042, 0.1707, 0.6901], ["Nd", 0.374, 0.3457, 0.0296], ["Sc", 0.1419, 0.5758, 0.9867], ["O", 0.5643, 0.742, 0.3788], ["Sc", 0.6611, 0.0432, 0.6996], ["O", 0.1236, 0.1872, 0.4261], ["O", 0.4199, 0.859, 0.5951], ["O", 0.6335, 0.5276, 0.5624], ["O", 0.5992, 0.4757, 0.2439], ["Nd", 0.6407, 0.2838, 0.8967], ["Nd", 0.4935, 0.4701, 0.7043], ["O", 0.7955, 0.9641, 0.7858], ["Nd", 0.1756, 0.0972, 0.8939], ["O", 0.9517, 0.7175, 0.742], ["O", 0.0914, 0.6569, 0.4347], ["Nd", 0.1077, 0.815, 0.8378], ["Nd", 0.7298, 0.062, 0.4228], ["O", 0.1698, 0.5011, 0.6111], ["O", 0.5401, 0.7069, 0.1103], ["O", 0.3444, 0.089, 0.477], ["O", 0.1971, 0.2288, 0.6794], ["Nd", 0.1654, 0.0474, 0.572], ["Nd", 0.1315, 0.3936, 0.774], ["O", 0.5254, 0.0333, 0.8034], ["O", 0.285, 0.0077, 0.7426], ["Nd", 0.4324, 0.6253, 0.2712], ["Nd", 0.2631, 0.6764, 0.5343], ["Nd", 0.954, 0.2636, 0.3699], ["O", 0.23, 0.6537, 0.8575], ["O", 0.2745, 0.6305, 0.1091], ["Nd", 0.7166, 0.8457, 0.9194], ["O", 0.562, 0.0424, 0.3185], ["Nd", 0.8512, 0.5505, 0.8024], ["Nd", 0.6808, 0.8357, 0.2156], ["O", 0.9299, 0.3898, 0.6817], ["Nd", 0.8908, 0.8636, 0.6364], ["O", 0.8225, 0.1597, 0.2444], ["Nd", 0.5779, 0.742, 0.5935], ["Nd", 0.7205, 0.5721, 0.3865], ["O", 0.5844, 0.1448, 0.5833], ["O", 0.0066, 0.4947, 0.8908], ["Nd", 0.6629, 0.5502, 0.0696], ["O", 0.849, 0.6992, 0.4968], ["Nd", 0.4567, 0.0315, 0.0562], ["Sc", 0.9203, 0.6933, 0.0956], ["Nd", 0.4107, 0.6818, 0.9467], ["Nd", 0.9261, 0.1656, 0.7317], ["Nd", 0.7315, 0.3317, 0.5846], ["O", 0.5483, 0.7784, 0.8052], ["O", 0.3519, 0.8794, 0.9386], ["O", 0.0443, 0.7339, 0.2154], ["O", 0.6985, 0.9221, 0.5778], ["Nd", 0.2125, 0.1395, 0.2435], ["O", 0.2975, 0.1627, 0.0362], ["O", 0.308, 0.5344, 0.3985], ["Nd", 0.9794, 0.3508, 0.0422], ["O", 0.0745, 0.8776, 0.5422], ["O", 0.0386, 0.0045, 0.741], ["O", 0.6293, 0.9445, 0.0582], ["O", 0.3314, 0.2904, 0.291], ["Nd", 0.4183, 0.9217, 0.3921], ["O", 0.8412, 0.4272, 0.4427], ["O", 0.6699, 0.2654, 0.4002], ["O", 0.0554, 0.7257, 0.9906], ["O", 0.0707, 0.4223, 0.3902], ["Sc", 0.4194, 0.9028, 0.7741], ["O", 0.8297, 0.9298, 0.3122], ["O", 0.5431, 0.2224, 0.0674], ["Nd", 0.935, 0.0209, 0.1471], ["O", 0.0427, 0.2142, 0.1732], ["O", 0.0187, 0.5268, 0.117], ["O", 0.3382, 0.9772, 0.2057], ["O", 0.846, 0.8519, 0.0792], ["O", 0.4232, 0.3347, 0.5727]]}, "structure_after_r2scan": {"lattice_angstrom": [[11.742, -0.478, -0.296], [-0.478, 12.283, -0.145], [-0.296, -0.145, 10.665]], "sites_fractional": [["O", 0.107, 0.9967, 0.0699], ["Nd", 0.1584, 0.5942, 0.2548], ["O", 0.4337, 0.6091, 0.7004], ["O", 0.0712, 0.9894, 0.3391], ["Nd", 0.7055, 0.3115, 0.2383], ["O", 0.7938, 0.3594, 0.0576], ["O", 0.4718, 0.2865, 0.8472], ["O", 0.6927, 0.4258, 0.8154], ["O", 0.4868, 0.5006, 0.9477], ["O", 0.3256, 0.7683, 0.2961], ["O", 0.0087, 0.2427, 0.897], ["O", 0.8216, 0.6717, 0.2343], ["O", 0.795, 0.6594, 0.9479], ["Nd", 0.2575, 0.3753, 0.4426], ["Nd", 0.2246, 0.8448, 0.1177], ["Nd", 0.9821, 0.7911, 0.3845], ["O", 0.1708, 0.4279, 0.9595], ["Nd", 0.0006, 0.514, 0.5177], ["O", 0.7002, 0.1932, 0.716], ["O", 0.9062, 0.1023, 0.5344], ["Nd", 0.462, 0.2011, 0.4068], ["Nd", 0.3822, 0.1567, 0.7038], ["Nd", 0.3953, 0.3273, 0.0544], ["Sc", 0.1257, 0.5929, 0.9454], ["O", 0.5865, 0.7137, 0.3821], ["Sc", 0.6192, 0.0259, 0.7042], ["O", 0.1388, 0.2153, 0.4372], ["O", 0.4023, 0.8231, 0.5918], ["O", 0.6628, 0.5399, 0.6018], ["O", 0.6087, 0.4776, 0.233], ["Nd", 0.6568, 0.2621, 0.9104], ["Nd", 0.5059, 0.4484, 0.7305], ["O", 0.776, 0.0008, 0.7868], ["Nd", 0.1474, 0.1083, 0.9055], ["O", 0.8774, 0.7878, 0.7642], ["O", 0.1093, 0.6567, 0.4472], ["Nd", 0.0889, 0.8404, 0.784], ["Nd", 0.7104, 0.0597, 0.423], ["O", 0.1897, 0.477, 0.6052], ["O", 0.5698, 0.6965, 0.0867], ["O", 0.3108, 0.0766, 0.4696], ["O", 0.1982, 0.2106, 0.718], ["Nd", 0.1268, 0.0526, 0.5532], ["Nd", 0.1127, 0.3699, 0.7608], ["O", 0.493, 0.0368, 0.8229], ["O", 0.2514, 0.989, 0.755], ["Nd", 0.4453, 0.6355, 0.2485], ["Nd", 0.2734, 0.6614, 0.5805], ["Nd", 0.9624, 0.2534, 0.3923], ["O", 0.2563, 0.7431, 0.7793], ["O", 0.2743, 0.6429, 0.0667], ["Nd", 0.7373, 0.8501, 0.9121], ["O", 0.5696, 0.9765, 0.293], ["Nd", 0.8407, 0.6036, 0.7523], ["Nd", 0.6878, 0.8307, 0.2187], ["O", 0.9307, 0.3376, 0.6304], ["Nd", 0.8623, 0.9088, 0.6129], ["O", 0.8139, 0.155, 0.2717], ["Nd", 0.5685, 0.7351, 0.6082], ["Nd", 0.7275, 0.5821, 0.3897], ["O", 0.5281, 0.0762, 0.5549], ["O", 0.0225, 0.5507, 0.7738], ["Nd", 0.6701, 0.5398, 0.0398], ["O", 0.8776, 0.6562, 0.5286], ["Nd", 0.484, 0.026, 0.0708], ["Sc", 0.9333, 0.7071, 0.0834], ["Nd", 0.4233, 0.6799, 0.9184], ["Nd", 0.8941, 0.1571, 0.7397], ["Nd", 0.7345, 0.3535, 0.5935], ["O", 0.5541, 0.806, 0.8097], ["O", 0.3734, 0.8713, 0.9734], ["O", 0.0693, 0.7515, 0.2121], ["O", 0.6651, 0.9077, 0.577], ["Nd", 0.2058, 0.1223, 0.2427], ["O", 0.307, 0.1645, 0.0246], ["O", 0.3224, 0.5453, 0.3774], ["Nd", 0.999, 0.357, 0.071], ["O", 0.0541, 0.8665, 0.5719], ["O", 0.0139, 0.0156, 0.755], ["O", 0.6554, 0.953, 0.0577], ["O", 0.3405, 0.2876, 0.2671], ["Nd", 0.411, 0.9247, 0.4058], ["O", 0.8255, 0.4172, 0.4081], ["O", 0.6526, 0.2445, 0.4318], ["O", 0.0676, 0.7438, 0.9625], ["O", 0.0741, 0.4277, 0.3389], ["Sc", 0.3794, 0.8904, 0.7837], ["O", 0.826, 0.9123, 0.3666], ["O", 0.5579, 0.2291, 0.1025], ["Nd", 0.9354, 0.0185, 0.188], ["O", 0.0334, 0.206, 0.1854], ["O", 0.0174, 0.5523, 0.0798], ["O", 0.3403, 0.9955, 0.2148], ["O", 0.8607, 0.8546, 0.0932], ["O", 0.4257, 0.3155, 0.5669]]}, "run_times": ["r²SCAN and HSE06 on the channel's crystal in our DFT code (4 atoms): 11 s on 16 vCPUs (Intel Xeon).", "melt, quench and vibrations of the glass with PET-MAD, 6 runs (95 atoms): 1,651 to 2,562 s each on 4 vCPUs (AMD EPYC).", "r²SCAN relaxation of the glass in our DFT code, 6 runs (95 atoms): 391 to 532 s each on 16 vCPUs (AMD EPYC, Intel Xeon).", "levels of the glass in our DFT code, once with HSE06 and twice with dielectric-dependent PBE0, 6 runs (95 atoms): 216 to 703 s each on 16 vCPUs (AMD EPYC, Intel Xeon).", "melt and quench of the insulator on the channel with PET-MAD, 10 runs (277 atoms): 896 to 1,455 s each on 16 vCPUs (AMD EPYC, Intel Xeon).", "r²SCAN relaxation of the stack in our DFT code, 10 runs (367 atoms): 586 to 1,243 s each on 16 vCPUs (AMD EPYC, Intel Xeon)."]}